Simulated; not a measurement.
{"formula": "ScZrV2O6", "space_group": "P1", "property": "lattice thermal conductivity", "of": {"temperature_K": 300}, "method": {"name": "the phonons' Boltzmann equation with three-phonon, four-phonon and isotope scattering but none by spins, and wave-like tunnelling between branches, on forces from r²SCAN+U", "program": "The DFT code, phono3py 4.13 and FourPhonon 1.3, with our own scripts for the force constants", "known_error": "Our test against measurement left out runs that failed such a check."}, "notes": ["The forces are those of the antiferromagnetic state that was calculated, at 0 K. Heat that the spins carry is left out, and so is their scattering of phonons. That scattering would lower the lattice's part, above all where the spins are disordered. In our test at 300 K, MnF₂, MnO and MnTe, and NiO and Fe₂O₃ with a U, came out at 0.7 to 1.4 times their measured conductivities, but Cr₂O₃ at 3.4 times.", "The crystal is taken as perfectly ordered, and any mixing of its elements on one kind of site, as in a solid solution, would usually lower the conductivity, and greatly if their masses differ widely.", "An element's sites are numbered in the order in which the structure lists them.", "Wavevectors q are in the reciprocal axes of the conventional cell.", "The remaining notes are on the crystal's structure and ground state.", "In our tests on oxides, the gap in r²SCAN with a U missed measured ones by 0.5 eV on average, and was about as often too wide as too narrow.", "r²SCAN+U can choose the wrong magnetic order, or give one to a crystal that really has none.", "With a U, an order of the d orbitals can distort a crystal far more than it really does."], "caution": "Some of these results are doubtful; see the notes after them.", "structure": {"cell": {"a": 5.232, "b": 5.249, "c": 5.595, "alpha": 117.37, "beta": 90.07, "gamma": 119.6}, "sites": [["Sc", "1a", 0, 0, 0], ["Zr", "1a", 0.5035, 0.9995, 0.5025], ["V", "1a", 0.2998, 0.5914, 0.8908], ["V", "1a", 0.7981, 0.5865, 0.3855], ["O", "1a", 0.0971, 0.7743, 0.1735], ["O", "1a", 0.1957, 0.7675, 0.6839], ["O", "1a", 0.3942, 0.4868, 0.1753], ["O", "1a", 0.5782, 0.4821, 0.6854], ["O", "1a", 0.6903, 0.0815, 0.181], ["O", "1a", 0.9031, 0.0932, 0.6814]], "relaxed_in": "r²SCAN+U (U = 1 eV on V)", "starting_structure": "a calculated one from the Alexandria database"}, "values": {"conductivity_W_per_m_K": null}, "ground_state": {"method": "r²SCAN+U", "program": "dft", "energy_above_hull_meV_per_atom": 38, "magnetic_order": "antiferromagnetic"}, "notes_on_the_results": {"notes": ["Those differ slightly, which adds to the error of any difference between the runs, and can by itself fail a check.", "The conductivity isn't settled, since the fitted force constants miss the cubic forces by 33.5%, where the limit is 25%. That is a failure of the fit, which in a magnet or a metal can come of the electrons changing their state as the atoms move.", "The solution itself came to 13.3 W/(m K), as a mean over directions. That and the figures below may be far off, and count as no values. The force constants were fitted to the forces in 142 randomly displaced supercells, with Born charges found by perturbation theory with PBEsol+U, on the crystal as relaxed in that, with a U of 2.4 eV on V.", "By direction, the solution came to 13.3 W/(m K) along a, 13.5 along b and 13.9 along c, and its principal values are 12.5, 13.5 and 13.9. The lowest lies 25° from the normal to b and c.", "The heat capacity is 2.81 MJ/(m³ K). In displacements as large as classical thermal motion's, the cubic forces are 17% of the harmonic ones. The strongest bonds set that figure, which says little of a loosely held atom. Over all the modes, most of which carry little heat, the phonons' widths are on average 1.2% of their frequencies. Four-phonon collisions make 2% of the scattering of those that carry the heat.", "Half of the heat is carried by phonons below 79 cm⁻¹, and nine tenths below 214, in a spectrum that reaches 654. Half is carried by free paths of over 77 nm, in modes that hold 0.69% of the heat capacity. Half is carried by phonons that are faster than 3.7 km/s, and half by those that live longer than 16 ps. These medians follow whichever modes still carry the heat, so more scattering can raise them.", "By frequency, in steps of 50 cm⁻¹ from zero, the shares of the heat are 19, 46, 20, 4, 5 and 3%, with 3% above 300. By branch, counted from the lowest at each wavevector, the first 6 carry 30, 26, 29, 1, 2 and 2%, and the other 24 together 10%.", "These are the 8 modes with the largest shares of the heat on this mesh of 1,089 wavevectors, each with its number of equivalent wavevectors, its frequency, speed and lifetime, and their joint share: branch 3 at q = (1/11, −1/11, 0), ×2, 54 cm⁻¹, 7.7 km/s, 58 ps, 3.0%; branch 3 at q = (0, 0, 1/9), ×2, 56 cm⁻¹, 6.9 km/s, 63 ps, 2.9%; branch 3 at q = (1/11, 0, 0), ×2, 53 cm⁻¹, 7.4 km/s, 59 ps, 2.9%; branch 3 at q = (0, 1/11, −1/9), ×2, 60 cm⁻¹, 7.7 km/s, 44 ps, 2.5%; branch 2 at q = (0, 1/11, 0), ×2, 30 cm⁻¹, 3.8 km/s, 120 ps, 1.5%; branch 2 at q = (1/11, −1/11, 1/9), ×2, 35 cm⁻¹, 4.1 km/s, 95 ps, 1.4%; branch 1 at q = (1/11, −1/11, 1/9), ×2, 32 cm⁻¹, 3.6 km/s, 120 ps, 1.4%; branch 2 at q = (1/11, 0, −1/9), ×2, 34 cm⁻¹, 3.9 km/s, 97 ps, 1.3%. The modes nearest Γ also stand for the longer waves that the mesh misses, so their shares, and those of the lowest frequencies, depend on the mesh.", "It would be 2% higher without four-phonon scattering, 1% higher with one isotope of each element, and the same by relaxation times. Tunnelling between modes gives 2% of it, or 0.25 W/(m K), which is left out of the shares of the heat above. Our own correction for the longest sound waves, which phono3py's mesh samples poorly, gives 14% of the conductivity. In grains of 100 nm, whose walls scatter every phonon, it is 7.38 W/(m K), or 55% as much. That includes 0.25 W/(m K) of tunnelling, which was calculated again with the walls' scattering added to the modes' widths. Of the heat in those grains, tunnelling aside, half is carried below 105 cm⁻¹ and nine tenths below 253, and the lowest three branches carry 75%. With tunnelling, the conductivity within such a grain is 7.38 W/(m K) along a, 7.53 along b and 7.52 along c.", "By the fitted force constants, the lowest optical mode at Γ is 191 cm⁻¹, with 43% of its kinetic energy on Zr, 41% on V (35% on V2) and 10% on Sc; and the lowest mode of the waves that double the cell, at q = (0, 1/2, 0), is 114 cm⁻¹, with 50% of its kinetic energy on Zr, 22% on V (12% on V2 and 10% on V1) and 20% on O. A mode can be low because its atoms are heavy, so these shares needn't show which atom is held most loosely.", "A separate calculation of its harmonic spectrum, by frozen waves, found no imaginary mode at its own wavevectors.", "The remaining notes are on the crystal's structure and ground state.", "The crystal's relaxation began in space group R3 with 10 atoms in the primitive cell, and didn't keep that symmetry.", "Against the structure on which the magnetic orders were first compared, the lowest one's relaxation strains the crystal by up to 1.0%."]}, "run_times": {"this_property": ["Drawing of randomly displaced supercells: 4 s on 4 vCPUs (AMD EPYC).", "r²SCAN+U single point, 144 runs (spin-polarised): from 20 s (60 atoms, 2×2×2 k-mesh) to 6.1 min (100 atoms, 2×2×2 k-mesh) on 16 vCPUs, summing to 4.5 h.", "r²SCAN+U single point, 2 runs (100 atoms, 2×2×2 k-mesh, spin-polarised): 5.8 to 7.1 min each on 16 vCPUs (AMD EPYC).", "PBEsol+U single point, 4 runs (20 atoms, spin-polarised): from 14 s (24 k-points, light settings) to 43 s (48 k-points) on 4 vCPUs (Intel Xeon), summing to 1.7 min.", "PBEsol+U single point, 2 runs (20 atoms, spin-polarised): 18 s (192 k-points) and 42 s (168 k-points) on 16 vCPUs.", "PBEsol+U search for the lowest filling of the orbitals, 2 runs (20 atoms, 18 k-points, spin-polarised, light settings): 16 s to 1.9 min each on 4 vCPUs (Intel Xeon).", "PBEsol+U relaxation (20 atoms, 90 k-points, spin-polarised, 7 steps): 72 s on 16 vCPUs (Intel Xeon).", "PBEsol+U single point with band energies, 2 runs (20 atoms, 168 k-points, spin-polarised): 40 s (bands at 53 k-points) and 2.2 min (bands at 286 k-points) on 16 vCPUs (Intel Xeon).", "PBEsol+U DFPT permittivity and Born charges with their ground state (20 atoms, 108 k-points, further k-points of its own for the field's response, spin-polarised): 58 s on 16 vCPUs (AMD EPYC).", "phono3py and FourPhonon, phonon Boltzmann transport with three-phonon scattering and randomly sampled four-phonon processes, after a fit of force constants to given forces (10 atoms, 1,089 three-phonon q-points): 19 min on 16 vCPUs (Intel Xeon).", "Together these used 83 vCPU-hours."]}}